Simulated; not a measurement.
{"formula": "KYb2F7", "space_group": "Cmmm", "property": "lattice thermal conductivity", "of": {"temperature_K": 600}, "method": {"name": "the phonons' Boltzmann equation by relaxation times, with three-phonon and isotope scattering but none by spins, and wave-like tunnelling between branches, on forces from r²SCAN", "program": "The DFT code and phono3py 4.13, with our own scripts for the force constants", "known_error": "In our tests near 300 K, some in PBEsol, crystals that were too anharmonic for this method or had imaginary modes came out at 0.3 to 4 times the measured value."}, "notes": ["The forces are those of the ferromagnetic state that was calculated, at 0 K. Heat that the spins carry is left out, and so is their scattering of phonons. That scattering would lower the lattice's part, above all where the spins are disordered. In our test at 300 K, MnF₂, MnO and MnTe, and NiO and Fe₂O₃ with a U, came out at 0.7 to 1.4 times their measured conductivities, but Cr₂O₃ at 3.4 times.", "An element's sites are numbered in the order in which the structure lists them.", "Wavevectors q are in the reciprocal axes of the conventional cell. After ≡ comes the shortest equivalent one.", "The values leave out spin–orbit coupling.", "The remaining notes are on the crystal's structure and ground state.", "A real form can lie above another if it is made at high pressure or temperature. DFT can also misrank two forms, as r²SCAN puts rutile above anatase, and hcp Co above bcc.", "r²SCAN binds trivalent Yb too weakly, by about 0.6 eV for each Yb atom beyond its usual error, and divalent YbCl₂ by 0.4, in our tests against measurement. It also puts Yb's filled 4f levels too high, which narrows the gap of a compound of divalent Yb or closes it.", "Beside the open 4f shell of trivalent Ce, Eu or Yb, the gap in r²SCAN usually opens at the 4f levels, and was 4 to 8 times too narrow in our tests on five oxides.", "With spin–orbit coupling a gap in r²SCAN is usually too narrow, so it needn't be nearer the real one than the gap without.", "r²SCAN can choose the wrong magnetic order, or give one to a crystal that really has none."], "caution": "Some of these results are doubtful; see the notes after them.", "structure": {"cell": {"a": 6.891, "b": 11.078, "c": 4.264}, "sites": [["K", "2a", 0, 0, 0], ["Yb", "4j", 0, 0.306, 0.5], ["F", "2c", 0.5, 0, 0.5], ["F", "4i", 0, 0.2907, 0], ["F", "8q", 0.1889, 0.1433, 0.5]], "relaxed_in": "r²SCAN", "starting_structure": "a measured one from the Crystallography Open Database"}, "values": {"conductivity_W_per_m_K": null}, "ground_state": {"method": "r²SCAN", "program": "dft", "energy_above_hull_meV_per_atom": 44, "magnetic_order": "ferromagnetic", "kind_of_order_is_decided_in_this_method": false}, "notes_on_the_results": {"notes": ["The conductivity isn't settled, since the fitted force constants give imaginary phonons, among them one of 75i cm⁻¹ at the zone-boundary point q = (1, 0, 0) ≡ (0, 1, 0) (in the Brillouin zone of Cmmm), moving the atoms mostly along c, with 100% of its kinetic energy on F (100% on F3), so the crystal is probably unstable at 0 K in this method.", "With the imaginary modes simply left out, phono3py gives 0.78 W/(m K) at 600 K, as a mean over directions, with principal values from 0.60 to 0.95. That is by relaxation times and tunnelling, and without four-phonon scattering. It may be far off, and counts as no value. In our test in DFT, five real crystals with modes of up to 110i cm⁻¹ came out at 0.3 to 1.9 times their measured conductivities.", "Its harmonic spectrum, by frozen waves, isn't settled, since in the runs for the forces the crystal didn't keep the energy or the gap with which it relaxed. So its stability isn't known, and the same may have spoilt the numbers here.", "The remaining notes are on the crystal's structure and ground state.", "The crystal's relaxation began in space group P2 with 10 atoms in the primitive cell, and ended within 0.03 Å of the higher symmetry of space group Cmmm.", "The crystal lies 44 meV per atom above another structure of this formula, one built by analogy with a form of KTm₂F₇, in space group C2/m.", "The magnetic order is undecided, since the lowest states are too close to rank with confidence."]}, "run_times": {"this_property": ["Drawing of randomly displaced supercells: 1 s on 4 vCPUs (AMD EPYC).", "r²SCAN single point, 132 runs (spin-polarised): from 18 s (30 atoms, 12 k-points) to 1.8 min (50 atoms, 32 k-points) on 16 vCPUs, summing to 96 min.", "PBEsol+U single point, 4 runs (10 atoms, spin-polarised): from 11 s (36 k-points, light settings) to 35 s (60 k-points) on 4 vCPUs (AMD EPYC), summing to 79 s.", "PBEsol+U single point (10 atoms, 60 k-points, spin-polarised): 29 s on 16 vCPUs (AMD EPYC).", "PBEsol+U search for the lowest filling of the orbitals, 2 runs (10 atoms, 24 k-points, spin-polarised, light settings): 9 s to 4.8 min each on 4 vCPUs (AMD EPYC).", "PBEsol+U relaxation (10 atoms, 60 k-points, spin-polarised, 6 steps): 2.1 min on 4 vCPUs (AMD EPYC).", "PBEsol+U relaxation (10 atoms, 240 k-points, spin-polarised, 2 steps): 56 s on 16 vCPUs (AMD EPYC).", "PBEsol+U single point with band energies, 2 runs (10 atoms, 240 k-points, spin-polarised): 16 s (bands at 31 k-points) and 35 s (bands at 119 k-points) on 16 vCPUs (AMD EPYC).", "PBEsol+U DFPT permittivity and Born charges with their ground state (10 atoms, 60 k-points, spin-polarised): 3.0 min on 16 vCPUs (AMD EPYC).", "phono3py, harmonic phonons, after a fit of force constants to given forces (10 atoms, 910 q-points): 83 s on 16 vCPUs (AMD EPYC).", "phono3py, phonon Boltzmann transport by relaxation times with three-phonon scattering, after a fit of force constants to given forces (10 atoms, 910 q-points): 4.9 min on 16 vCPUs (AMD EPYC).", "Together these used 29 vCPU-hours."]}}